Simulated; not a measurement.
{"material": "amorphous Hf₀.₇Sn₀.₃O₂ on 4H-SiC", "family": "amorphous insulators on GaN and silicon carbide", "design": {"channel": "4H-SiC", "host": "Hf", "guest": "Sn", "share": 0.3, "nitrogen": 0}, "what": "one cell of amorphous Hf₀.₇Sn₀.₃O₂", "formula": "Hf24Sn10O68", "method": "Quenched from the melt with the learned potential PET-MAD, which also gave the vibrations, and relaxed with its cell in r²SCAN (our DFT code). The gap with vibrations is from one snapshot, so its difference from the gap at rest is noisy. A gap is at Γ. It passes over one filled level for every 20 anions, and up to as many empty ones that are spread over fewer than ten atoms. The optical permittivity is from r²SCAN in VASP.", "check_against_measurements": {"summary": "Barriers for holes were compared with 18 photoemission values from three groups, mostly of simple oxides on GaN. A change of insulator within one group's values was 0.63 eV off, against 1.03 eV for predicting no change, but among the metal oxides alone it was hardly better than predicting no change. Barriers for electrons failed the same check (1.6 eV off, no better than no change), and oxynitrides, the interface's own dipole and the other properties are unchecked.", "properties": {"barrier for holes": {"bar": "missed, with an error in a change of 0.63 eV, where 0.5 was allowed and predicting no change gives 1.03", "least_change_taken_as_resolved": "0.65 eV"}}, "failed": {"barrier for electrons": "an error in a change of 1.63 eV, against a bar of 0.50 and 1.60 for predicting no change"}}, "known_limit": "Against 12 measured cases on GaN and SiC, ten of this method's conduction edges were within about 0.8 eV, as often high as low. MgO's was about 3 eV too low, and that of an oxide of Al and Ti 1.5 eV too high. So a change in the barrier for electrons between insulators was no better than predicting none.", "caveats": ["By our own rule, a cell is partly crystallised if its cations' strongest Bragg peak is over half a perfect crystal's. Glassy ones have 0.15 to 0.4 of it, and some lie between.", "The hybrid's gaps of these glasses can miss those of real films by about 2 eV either way. Silica's is 9.9 eV against a measured 8.9 (Afanas'ev and Stesmans, 2000), and MgO's barriers on GaN are 2.3 eV for holes and 0.1 for electrons, against a measured 1.2 and 2.8 (Supardan and colleagues, 2019)."], "quench_ps": 14.4, "partly_crystallised": false, "density_g_cm3": 7.811, "optical_permittivity_zz": 3.981, "gap_ev": {"r2scan": 3.212, "hse06": 4.267, "dielectric_dependent_pbe0": 5.027, "dielectric_dependent_pbe0_with_vibrations": 4.603}, "cations": {"Hf": {"anions_around": 6.167, "median_bond_angstrom": 2.089}, "Sn": {"anions_around": 5.4, "median_bond_angstrom": 2.042}}, "largest_force_left_ev_angstrom": 0.042, "structure_from_learned_potential": {"lattice_angstrom": [[11.155, 0.0, 0.0], [0.0, 11.155, 0.0], [0.0, 0.0, 11.155]], "sites_fractional": [["O", 0.9587, 0.7947, 0.3289], ["O", 0.3841, 0.6693, 0.2537], ["O", 0.0885, 0.0959, 0.0128], ["O", 0.993, 0.8797, 0.0323], ["Hf", 0.0274, 0.1541, 0.6436], ["Sn", 0.2748, 0.3165, 0.6226], ["O", 0.849, 0.0951, 0.6092], ["Hf", 0.3272, 0.3571, 0.9006], ["O", 0.5771, 0.7967, 0.2557], ["O", 0.0306, 0.1039, 0.4573], ["Hf", 0.6546, 0.091, 0.2264], ["O", 0.4097, 0.2741, 0.7404], ["Sn", 0.8807, 0.6584, 0.9435], ["O", 0.2137, 0.4342, 0.0173], ["O", 0.3627, 0.9403, 0.3502], ["Hf", 0.7978, 0.4837, 0.5253], ["Hf", 0.9335, 0.9632, 0.3951], ["Hf", 0.1769, 0.0573, 0.8591], ["O", 0.9766, 0.0395, 0.2246], ["Hf", 0.3859, 0.7807, 0.8484], ["O", 0.3098, 0.4588, 0.2253], ["Sn", 0.15, 0.7955, 0.036], ["O", 0.8851, 0.2232, 0.008], ["Hf", 0.5997, 0.4656, 0.9495], ["O", 0.0396, 0.2883, 0.1989], ["O", 0.7567, 0.9645, 0.1267], ["O", 0.9518, 0.4967, 0.1849], ["O", 0.7335, 0.5578, 0.3216], ["O", 0.9137, 0.8633, 0.5549], ["O", 0.4862, 0.3165, 0.9884], ["O", 0.1503, 0.8755, 0.5245], ["O", 0.8817, 0.3116, 0.4426], ["O", 0.1068, 0.3021, 0.5606], ["Hf", 0.4101, 0.8458, 0.2022], ["O", 0.4962, 0.9569, 0.0871], ["O", 0.2372, 0.8973, 0.9012], ["O", 0.6257, 0.1485, 0.6371], ["O", 0.6791, 0.3234, 0.8399], ["O", 0.976, 0.2481, 0.7803], ["O", 0.5416, 0.5485, 0.1128], ["Sn", 0.1452, 0.0751, 0.1815], ["Hf", 0.4851, 0.5776, 0.5875], ["Hf", 0.3513, 0.5736, 0.0895], ["Hf", 0.4648, 0.143, 0.0259], ["O", 0.1702, 0.6374, 0.1299], ["O", 0.7513, 0.2361, 0.2493], ["O", 0.9238, 0.5899, 0.4422], ["Sn", 0.5735, 0.6206, 0.2749], ["O", 0.0576, 0.6285, 0.6511], ["Hf", 0.906, 0.0302, 0.0375], ["Sn", 0.1285, 0.4558, 0.1794], ["O", 0.7136, 0.5942, 0.8779], ["O", 0.208, 0.4048, 0.7708], ["O", 0.843, 0.7689, 0.7971], ["O", 0.8227, 0.6962, 0.1043], ["O", 0.424, 0.0318, 0.5411], ["O", 0.5797, 0.8051, 0.8957], ["O", 0.497, 0.5306, 0.4086], ["Hf", 0.119, 0.5658, 0.7971], ["Hf", 0.8569, 0.3305, 0.1443], ["O", 0.2263, 0.9162, 0.1555], ["O", 0.7994, 0.9946, 0.8873], ["O", 0.8445, 0.4343, 0.683], ["Hf", 0.2989, 0.5511, 0.3889], ["O", 0.521, 0.0484, 0.8645], ["O", 0.3242, 0.4868, 0.5647], ["O", 0.5851, 0.1398, 0.3944], ["O", 0.4929, 0.7008, 0.7206], ["Hf", 0.8588, 0.3542, 0.8502], ["Sn", 0.8815, 0.6439, 0.2657], ["O", 0.3873, 0.7122, 0.5068], ["O", 0.7578, 0.4235, 0.0323], ["O", 0.4168, 0.5194, 0.928], ["O", 0.642, 0.1352, 0.0465], ["O", 0.5366, 0.4769, 0.7327], ["O", 0.7761, 0.0326, 0.3736], ["Sn", 0.5809, 0.3118, 0.692], ["O", 0.6705, 0.8973, 0.6821], ["O", 0.2984, 0.1749, 0.9462], ["Hf", 0.4022, 0.129, 0.3827], ["O", 0.6638, 0.3507, 0.5316], ["Sn", 0.6446, 0.9528, 0.9745], ["O", 0.1725, 0.6688, 0.3999], ["O", 0.2043, 0.1452, 0.7024], ["O", 0.141, 0.4344, 0.3642], ["O", 0.0585, 0.6937, 0.9165], ["O", 0.6781, 0.6163, 0.5892], ["Hf", 0.7402, 0.1846, 0.4828], ["Hf", 0.6697, 0.7162, 0.7477], ["Sn", 0.5242, 0.0088, 0.689], ["Hf", 0.0566, 0.2765, 0.3885], ["O", 0.4637, 0.1489, 0.2068], ["Hf", 0.3227, 0.8741, 0.5225], ["O", 0.9597, 0.4985, 0.8929], ["O", 0.2652, 0.6629, 0.8094], ["O", 0.022, 0.0065, 0.7642], ["O", 0.3764, 0.8999, 0.7084], ["O", 0.3615, 0.266, 0.4788], ["Hf", 0.0431, 0.7237, 0.5037], ["O", 0.3547, 0.7527, 0.0357], ["Hf", 0.8561, 0.9361, 0.7136], ["O", 0.2214, 0.1658, 0.309]]}, "structure_after_r2scan": {"lattice_angstrom": [[11.273, -0.075, 0.002], [-0.075, 11.367, 0.138], [0.002, 0.138, 10.883]], "sites_fractional": [["O", 0.9603, 0.7996, 0.3345], ["O", 0.3834, 0.6603, 0.2526], ["O", 0.0917, 0.1105, 0.0135], ["O", 0.0146, 0.9027, 0.0443], ["Hf", 0.0212, 0.1566, 0.6309], ["Sn", 0.2707, 0.32, 0.6158], ["O", 0.8546, 0.0695, 0.5859], ["Hf", 0.3203, 0.3497, 0.9007], ["O", 0.5809, 0.7842, 0.2672], ["O", 0.0572, 0.0778, 0.4616], ["Hf", 0.652, 0.0899, 0.2267], ["O", 0.4087, 0.2811, 0.7318], ["Sn", 0.8649, 0.6471, 0.944], ["O", 0.1922, 0.4415, 0.9947], ["O", 0.369, 0.9481, 0.3504], ["Hf", 0.7758, 0.5138, 0.5337], ["Hf", 0.9279, 0.9626, 0.4091], ["Hf", 0.1735, 0.0586, 0.8601], ["O", 0.9775, 0.0492, 0.2333], ["Hf", 0.3915, 0.7906, 0.8596], ["O", 0.3056, 0.4587, 0.1999], ["Sn", 0.1453, 0.789, 0.0239], ["O", 0.8811, 0.2274, 0.0096], ["Hf", 0.5924, 0.4599, 0.9444], ["O", 0.0305, 0.2998, 0.1897], ["O", 0.7637, 0.9725, 0.129], ["O", 0.9478, 0.5063, 0.1879], ["O", 0.7331, 0.5629, 0.3261], ["O", 0.9253, 0.849, 0.5665], ["O", 0.4839, 0.3113, 0.9831], ["O", 0.1648, 0.8559, 0.5393], ["O", 0.9081, 0.2578, 0.4359], ["O", 0.1095, 0.2954, 0.5466], ["Hf", 0.4212, 0.8391, 0.2132], ["O", 0.5143, 0.9632, 0.1102], ["O", 0.2403, 0.9003, 0.8992], ["O", 0.6367, 0.1541, 0.6403], ["O", 0.6741, 0.324, 0.8358], ["O", 0.936, 0.2487, 0.7507], ["O", 0.5374, 0.5452, 0.106], ["Sn", 0.1435, 0.0363, 0.1762], ["Hf", 0.4735, 0.5856, 0.5872], ["Hf", 0.3474, 0.5849, 0.0714], ["Hf", 0.4674, 0.1433, 0.022], ["O", 0.1706, 0.6392, 0.1253], ["O", 0.7465, 0.2386, 0.2553], ["O", 0.9188, 0.5956, 0.4549], ["Sn", 0.5719, 0.6116, 0.2704], ["O", 0.0843, 0.6244, 0.6695], ["Hf", 0.9088, 0.0429, 0.0378], ["Sn", 0.1212, 0.4589, 0.1682], ["O", 0.7001, 0.5984, 0.8799], ["O", 0.2085, 0.4076, 0.7658], ["O", 0.8303, 0.7676, 0.7999], ["O", 0.823, 0.7046, 0.1059], ["O", 0.4174, 0.05, 0.5482], ["O", 0.58, 0.8175, 0.8983], ["O", 0.4944, 0.5263, 0.4112], ["Hf", 0.1209, 0.5575, 0.8286], ["Hf", 0.8531, 0.3345, 0.1483], ["O", 0.2333, 0.8909, 0.1565], ["O", 0.8042, 0.9943, 0.8886], ["O", 0.8308, 0.4658, 0.6924], ["Hf", 0.2938, 0.5365, 0.3756], ["O", 0.5198, 0.0444, 0.8657], ["O", 0.3211, 0.4898, 0.5609], ["O", 0.5825, 0.1373, 0.3962], ["O", 0.4788, 0.6872, 0.7437], ["Hf", 0.8489, 0.357, 0.8461], ["Sn", 0.8832, 0.6508, 0.2709], ["O", 0.4013, 0.729, 0.5085], ["O", 0.7541, 0.4241, 0.03], ["O", 0.4129, 0.5037, 0.9206], ["O", 0.645, 0.1375, 0.0411], ["O", 0.5441, 0.4763, 0.7212], ["O", 0.7714, 0.0287, 0.3686], ["Sn", 0.5813, 0.3144, 0.6804], ["O", 0.6707, 0.9028, 0.6786], ["O", 0.3016, 0.1696, 0.9441], ["Hf", 0.4014, 0.1345, 0.3767], ["O", 0.6841, 0.3528, 0.5249], ["Sn", 0.6496, 0.9594, 0.9791], ["O", 0.172, 0.651, 0.4024], ["O", 0.1937, 0.1583, 0.7087], ["O", 0.1472, 0.42, 0.3515], ["O", 0.0346, 0.6986, 0.9171], ["O", 0.6625, 0.6395, 0.5857], ["Hf", 0.7471, 0.1828, 0.4719], ["Hf", 0.6569, 0.7278, 0.752], ["Sn", 0.5316, 0.0165, 0.6853], ["Hf", 0.0769, 0.2498, 0.3686], ["O", 0.4667, 0.1587, 0.2031], ["Hf", 0.3312, 0.8819, 0.5264], ["O", 0.9563, 0.4945, 0.9017], ["O", 0.2569, 0.6668, 0.8894], ["O", 0.0184, 0.0133, 0.7674], ["O", 0.3925, 0.899, 0.7079], ["O", 0.3481, 0.2735, 0.4608], ["Hf", 0.0549, 0.7149, 0.5159], ["O", 0.3928, 0.7618, 0.0449], ["Hf", 0.8603, 0.9312, 0.7151], ["O", 0.2208, 0.1494, 0.2855]]}, "run_times": ["r²SCAN and HSE06 on the channel's crystal in our DFT code (8 atoms): 8 s on 16 vCPUs (Intel Xeon).", "melt, quench and vibrations of the glass with PET-MAD, 6 runs (102 atoms): 1,607 to 2,035 s each on 4 vCPUs (AMD EPYC).", "r²SCAN relaxation of the glass in our DFT code, 6 runs (102 atoms): 215 to 489 s each on 16 vCPUs (AMD EPYC, Intel Xeon).", "levels of the glass in our DFT code, once with HSE06 and twice with dielectric-dependent PBE0, 6 runs (102 atoms): 404 to 1,233 s each on 16 vCPUs (AMD EPYC, Intel Xeon).", "melt and quench of the insulator on the channel with PET-MAD, 10 runs (279 atoms): 1,294 to 2,071 s each on 16 vCPUs (AMD EPYC).", "r²SCAN relaxation of the stack in our DFT code, 10 runs (375 atoms): 292 to 770 s each on 16 vCPUs (AMD EPYC, Intel Xeon)."]}